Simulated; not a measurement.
{"formula": "KPaPd2Sb2", "space_group": "P-3m1", "property": "Mössbauer parameters", "of": {"nucleus": "121Sb"}, "method": {"name": "r²SCAN+rVV10", "program": "dft", "known_error": "In our tests its isomer shifts missed 16 measured ones by 0.5 mm/s on average, and its quadrupole couplings missed 83 measured ones of various elements, three of them Sb's, by 10% in the median."}, "notes": ["The parameters are for atoms at rest. Velocities are for the γ ray of 37.13 keV. The coupling is eQVzz, for the ground level's tabulated quadrupole moment Q of −543 mb (Stone, IAEA, INDC(NDS)-0833, 2021).", "The isomer shift is against InSb, from the density at the nucleus by a straight line that is fitted to the measured shifts of 16 sites. In our tests that line put InSb itself at +0.47 mm/s, and not at zero. How well it ranks similar crystals hasn't been tested.", "Spin–orbit coupling is left out, which can move the gradients at and beside Pa and Sb. In our tests it moved some heavy elements' by next to nothing, and Bi's in Bi₂Se₃ by over half.", "The remaining notes are on the crystal's structure and ground state.", "Few compounds of Pa have been made, so a missing competing phase is likelier than usual.", "The ground state's two gaps alone don't show whether spin–orbit coupling has inverted the bands.", "Without spin–orbit coupling, a narrow gap in r²SCAN+rVV10 of a compound of Sb, Te, Hg or Tl can be too wide as well as too narrow."], "values": {"sites": {"Sb": {"isomer_shift_mm_per_s": 1.42, "quadrupole_coupling_mm_per_s": 4.11, "Vzz_1e21_V_per_m2": -9.38, "asymmetry": 0, "Vzz_axis": "along c"}}}, "structure": {"cell": {"a": 4.534, "c": 8.797}, "sites": [["K", "1a", 0, 0, 0], ["Pa", "1b", 0, 0, 0.5], ["Pd", "2d", "1/3", "2/3", 0.3229], ["Sb", "2d", "1/3", "2/3", 0.7221]], "relaxed_in": "r²SCAN+rVV10", "starting_structure": "a calculated one from the Alexandria database"}, "ground_state": {"method": "r²SCAN+rVV10", "program": "dft", "energy_above_hull_meV_per_atom": 14, "magnetic_order": "none"}, "notes_on_the_results": {"notes": ["By Löwdin's projections, Sb's valence shell holds 1.53 s and 3.75 p electrons, of which the p orbital along the axis of Vzz holds 1.36 electrons, and the two across it 1.19 each on average. These counts move charge from anions to cations, so they compare only between sites with like neighbours, and to about 0.03 electron. In our tests an imbalance of under 0.2 electron followed the gradient poorly. In a few test crystals an s electron was worth about −19 mm/s of shift, and a p electron +1."]}, "run_times": {"this_property": ["r²SCAN+rVV10 single point with electric field gradients, 2 runs (6 atoms): 20 s (1,536 k-points) and 47 s (3,087 k-points) on 16 vCPUs (Intel Xeon).", "r²SCAN+rVV10 single point (6 atoms, 726 k-points): 56 s on 4 vCPUs (Intel Xeon).", "Together these used 22 vCPU-minutes."]}}